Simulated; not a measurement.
{"formula": "KInP2S7", "space_group": "C2", "property": "Seebeck coefficient against doping and temperature", "of": {"carriers": "holes"}, "method": {"name": "Boltzmann equation at a constant relaxation time, on r²SCAN's bands with spin–orbit coupling", "program": "The DFT code and BoltzTraP2 26.3.1", "known_error": "In our only tests with gaps over 1 eV in r²SCAN, on three oxides and TiCoSb, whose gaps reach 2.2 eV, it fell short of all 14 measured coefficients, typically by a third."}, "notes": ["BoltzTraP2 interpolated the bands from 135 k-points that symmetry leaves distinct, and misses further points near the edges by about 1 meV.", "Each mass is that of one parabolic band with as many holes and the same conductivity or Seebeck coefficient.", "The values without an axis are for grains of all orientations side by side. In so low a symmetry the axes are the conductivity's principal ones, which are found anew at each doping and temperature.", "While one sign of carrier conducts, the coefficient depends on how the relaxation time changes with energy, and not on its length. The second set of values has scattering in proportion to the density of states, which in doped crystals missed measurements by more, nearly always falling short, and sometimes had the wrong sign.", "The highest power factor is sought among the dopings of 10¹⁷ to 10²¹ per cm³ that give the coefficient the carriers' own sign, and leave the Fermi level within 0.5 eV of the gap.", "Doping only moves the Fermi level in the static crystal's bands, which is crude at 10²¹ per cm³. Phonon drag and polarons are left out, and whether the crystal can be so doped or so heated isn't calculated.", "The remaining notes are on the crystal's structure and ground state.", "The gap in r²SCAN is typically 20 to 30% too narrow, by our tests."], "structure": {"cell": {"a": 8.796, "b": 10.097, "c": 6.415, "beta": 98.08}, "sites": [["K", "2a", 0, 0, 0], ["In", "2b", 0, 0.5846, 0.5], ["P", "4c", 0.2003, 0.2471, 0.586], ["S", "2b", 0, 0.1257, 0.5], ["S", "4c", 0.1493, 0.4095, 0.748], ["S", "4c", 0.1726, 0.6248, 0.2072], ["S", "4c", 0.197, 0.772, 0.6721]], "relaxed_in": "r²SCAN", "starting_structure": "a measured one from the Crystallography Open Database"}, "values": {"net_doping_per_cm3": [1e+18, 1e+19, 1e+20, 1e+21], "seebeck_coefficient_microvolt_per_K": {"300 K": [646, 448, 254, 78], "600 K": [715, 516, 318, 125], "900 K": [752, 554, 355, 159]}, "seebeck_coefficient_with_scattering_by_density_of_states_microvolt_per_K": {"300 K": [576, 379, 196, 52], "600 K": [670, 472, 275, 88], "900 K": [713, 515, 317, 121]}, "seebeck_coefficient_by_axis_microvolt_per_K": {"best conducting": {"300 K": [650, 452, 256, 71], "600 K": [708, 510, 311, 112], "900 K": [740, 542, 343, 144]}, "second": {"300 K": [634, 436, 243, 82], "600 K": [716, 518, 321, 134], "900 K": [759, 561, 363, 170]}, "third": {"300 K": [667, 470, 281, 111], "600 K": [752, 554, 357, 163], "900 K": [792, 593, 395, 199]}}, "conductivity_over_relaxation_time_1e18_per_ohm_m_s": {"300 K": [0.014, 0.14, 1.4, 11], "600 K": [0.01, 0.1, 1.0, 8.4], "900 K": [0.0075, 0.075, 0.74, 6.2]}, "conductivity_over_relaxation_time_by_axis_1e18_per_ohm_m_s": {"best conducting": {"300 K": [0.025, 0.25, 2.5, 20], "600 K": [0.018, 0.18, 1.8, 14], "900 K": [0.013, 0.13, 1.2, 10]}, "second": {"300 K": [0.014, 0.14, 1.4, 10], "600 K": [0.01, 0.1, 0.98, 8.1], "900 K": [0.0074, 0.074, 0.73, 6.3]}, "third": {"300 K": [0.0029, 0.029, 0.29, 2.9], "600 K": [0.0028, 0.028, 0.28, 2.7], "900 K": [0.0024, 0.024, 0.24, 2.3]}}, "fermi_level_below_the_valence_band_top_eV": {"300 K": [-0.13, -0.07, 0.0, 0.1], "600 K": [-0.32, -0.2, -0.08, 0.07], "900 K": [-0.53, -0.35, -0.17, 0.02]}, "conductivity_mass_in_electron_masses": {"300 K": [2.0, 2.0, 2.0, 2.6], "600 K": [2.7, 2.7, 2.8, 3.4], "900 K": [3.7, 3.8, 3.8, 4.5]}, "seebeck_mass_in_electron_masses": {"300 K": [3.3, 3.3, 3.2, 2.7], "600 K": [2.8, 2.8, 2.7, 2.4], "900 K": [2.5, 2.5, 2.4, 2.2]}, "highest_power_factor_over_relaxation_time_1e10_W_per_m_K2_s": {"300 K": 11, "600 K": 16, "900 K": 17}, "doping_at_that_power_factor_per_cm3": {"300 K": 3e+20, "600 K": 5e+20, "900 K": 7e+20}, "seebeck_coefficient_at_that_power_factor_microvolt_per_K": {"300 K": 167, "600 K": 185, "900 K": 191}, "gap_of_these_bands_eV": 2.52}, "ground_state": {"method": "r²SCAN", "program": "dft", "energy_above_hull_meV_per_atom": 0, "magnetic_order": "none"}, "notes_on_the_results": {"notes": ["The bands have a gap of 2.52 eV, against a gap of 2.52 eV without spin–orbit coupling.", "Within 0.3 eV of their top, the valence bands have maxima at Γ (one valley), at Γ (one valley, 0.21 eV lower) and at a point near k = (0.4, 0.2, 0.15) (2 valleys, 0.28 eV lower). Here k is in the reciprocal axes of the conventional cell. Valleys with a barrier of under 15 meV between them count as one."]}, "run_times": {"this_property": ["r²SCAN+SOC single point with band energies, 2 runs (11 atoms, 36 k-points): 21 s (bands at 48 k-points) and 35 s (bands at 111 k-points) on 16 vCPUs (AMD EPYC).", "BoltzTraP2, band interpolation and Boltzmann transport (11 atoms, 22 bands, 135 irreducible k-points): 5 s on 4 vCPUs (AMD EPYC).", "BoltzTraP2, band interpolation and search for valleys (11 atoms, 22 bands, 135 irreducible k-points): 2 s on 4 vCPUs (AMD EPYC).", "Together these used 15 vCPU-minutes."]}}